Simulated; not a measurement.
{"formula": "Sc4NiRu2", "space_group": "R-3m", "property": "plasma frequency and Fermi velocity", "method": {"name": "r²SCAN", "program": "The DFT code and BoltzTraP2 26.3.1", "known_error": "In our tests on 28 metals, its plasma frequencies missed the measured ones by 13% in the median and were mostly too high, most of all in the magnets Fe and FeSn, at 1.7 and 2.6 times the measured."}, "notes": ["BoltzTraP2 interpolated the bands from 1248 irreducible k-points. The sums over the Fermi surface are at 300 K, without spin–orbit coupling. The plasma frequency is Drude's, unscreened. All electrons are taken to have one mean free path λ, which isn't calculated. Correlations that make electrons heavier are left out."], "structure": {"cell": {"a": 4.477, "c": 21.89}, "sites": [["Sc", "6c", 0, 0, 0.1267], ["Sc", "6c", 0, 0, 0.3774], ["Ni", "3a", 0, 0, 0], ["Ru", "6c", 0, 0, 0.2535]], "relaxed_in": "r²SCAN", "starting_structure": "a calculated one from the Alexandria database"}, "values": {"plasma_frequency_eV": 2.54, "rms_fermi_velocity_1e5_m_per_s": 3.37, "resistivity_times_mean_free_path_1e-16_ohm_m2": 26.8, "lowest_plasma_frequency_eV": 2.31, "highest_plasma_frequency_eV": 2.64, "resistivity_times_mean_free_path_along_best_axis_1e-16_ohm_m2": 25.1, "resistivity_times_mean_free_path_along_worst_axis_1e-16_ohm_m2": 31.2}, "ground_state": {"method": "r²SCAN", "program": "dft", "energy_above_hull_meV_per_atom": 107, "magnetic_order": "none"}, "notes_on_the_results": {"notes": ["The plasma frequency is 2.64 eV in the ab plane and 2.31 along c, with a root mean square of 2.54. On their own k-mesh, these sums have 0.39 states per eV and atom at the Fermi level.", "The resistivity times λ is 25.1 × 10⁻¹⁶ Ω m² in the ab plane and 31.2 along c, with a harmonic mean of 26.8."]}, "run_times": {"this_property": ["r²SCAN single point with band energies, 2 runs (7 atoms, 392 k-points): 20 s (bands at 88 k-points) and 41 s (bands at 169 k-points) on 4 vCPUs (Intel Xeon).", "r²SCAN single point with band energies, 5 runs (7 atoms, 392 k-points): from 13 s to 31 s (both of those: bands at 320 k-points) on 16 vCPUs (Intel Xeon), summing to 1.7 min.", "BoltzTraP2, band interpolation and Boltzmann transport, 4 runs (7 atoms, 4 bands): from 2 s (88 irreducible k-points) to 7 s (1,248 irreducible k-points) on 4 vCPUs (AMD EPYC), summing to 15 s.", "Together these used 32 vCPU-minutes."]}}